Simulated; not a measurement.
{"formula": "Na4TlBr5", "space_group": "Immm", "property": "band gap", "method": {"name": "HSE06, without phonons or spin–orbit coupling, but for the values that name the coupling", "program": "dft", "known_error": "In our tests on ten halides of Tl or Pb, HSE06 without spin–orbit coupling missed the measured gap by 0.3 eV on average, either way."}, "notes": ["HSE06's band edges were sought on its k-mesh, at points where the ground state's bands lie at or near their edges, and where its own levels pointed to a narrower gap. So a place that symmetry doesn't fix is usually taken from those bands, and is only rough.", "The change that spin–orbit coupling makes to the gap is from HSE06 made self-consistent with it.", "In our tests on five halides of Tl or Pb, HSE06's gap with the coupling was 0.4 to 1.0 eV narrower than the measured one.", "Coordinates of k are in the reciprocal axes of the conventional cell."], "values": {"band_gap_eV": 3.73, "gap_type": "indirect", "valence_top_at": "near k = (0.19, 0.5, 0.5)", "conduction_bottom_at": "zone-boundary point k = (0.5, 0.5, 0)", "least_direct_gap_eV": 3.82, "least_direct_gap_at": "zone-boundary point k = (0.5, 0.5, 0)", "band_gap_with_spin_orbit_eV": 3.44, "least_direct_gap_with_spin_orbit_eV": 3.52}, "structure": {"cell": {"a": 4.215, "b": 6.17, "c": 21.614}, "sites": [["Na", "4i", 0, 0, 0.2067], ["Na", "4i", 0, 0, 0.3972], ["Tl", "2a", 0, 0, 0], ["Br", "2d", 0.5, 0, 0.5], ["Br", "4j", 0.5, 0, 0.1144], ["Br", "4j", 0.5, 0, 0.302]], "relaxed_in": "r²SCAN+rVV10", "starting_structure": "a calculated one, made by putting other elements into a structure from the Materials Project or the Crystallography Open Database and relaxing it with the learned potential PET-OMat"}, "ground_state": {"method": "r²SCAN+rVV10", "program": "dft", "energy_above_hull_meV_per_atom": 32, "band_gap_eV": 3.29, "band_gap_with_spin_orbit_eV": 2.99, "magnetic_order": "none"}, "run_times": {"this_property": ["HSE06 single point with band energies, 2 runs (10 atoms): 7 s (15 k-points, bands at 2 k-points) and 21 s (25 k-points, bands at 7 k-points) on 16 vCPUs.", "HSE06+SOC single point with band energies (10 atoms, 15 k-points, bands at 2 k-points): 73 s on 16 vCPUs (Intel Xeon).", "Together these used 27 vCPU-minutes."]}}